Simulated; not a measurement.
{"formula": "Ra3Am2MoO9", "space_group": "P-3m1", "property": "relaxed structure and formation energy", "method": {"name": "r²SCAN", "program": "dft", "known_error": "On compounds of Pa to Cm in our tests, with or without rVV10, it missed over 50 measured formation enthalpies by 0.07 to 0.08 eV per atom and 147 volumes by 2.2% on average."}, "notes": ["DFT took every step of the relaxation. No distortion of lower symmetry was looked for, except any that an order of spins or orbitals brings, so the crystal may be unstable against one.", "The values with spin–orbit coupling rest on a further run, with no atom moved and the spins started along c. All the others leave it out. With Pa to Cm we haven't tested the coupling's effect on the formation energy against measurement, and it can differ much between functionals and between programs.", "The hull is built from a list of measured and predicted phases of these elements, in the same method. Most of those were relaxed by a learned potential and then loosely by DFT, which in a few left the potential's cell as it was.", "In our tests the cohesive energies of 22 transition metals missed by 0.4 eV per atom on average, and a compound carries its elements' errors in proportion.", "In our tests the cohesive energies of Th to Cm missed by up to 1 eV per atom.", "The density takes Am's mass number as 243.", "The states at the Fermi level are averaged over about 0.1 eV.", "A label such as Ra1 counts that element's sites, in the structure's order.", "The formation energy is relative to bcc Ra, distorted double hcp Am (antiferromagnetic in r²SCAN, unlike the real metal), bcc Mo and O₂ molecules.", "Our list of phases has no other structure of this formula, so none was compared.", "Nearly all the compounds of Am and Ra from which the hull is built are copies of like elements' compounds, so a missing competing phase is likelier than usual.", "A partly filled 5f shell has several states in r²SCAN, and a calculation can end in one that is up to 0.1 eV per atom above the lowest, with another gap and another ranking of the magnetic orders. In our tests against measurement, r²SCAN bound trivalent americium too weakly, by about 0.8 eV for each Am atom, and tetravalent by 0.4. So it can make americium divalent where it really isn't.", "The moments on americium are the spins alone, without the orbital moment. In trivalent americium, the usual kind, the orbital moment cancels the spin, so americium may really have no moment.", "Radium and americium have no stable isotopes, so this crystal is radioactive.", "r²SCAN puts the filled 5f levels of americium too high and the empty ones too low, which can close a gap, and then makes its magnetic order unreliable.", "Without a U, r²SCAN can turn an insulating oxide or halide with moments into a metal.", "r²SCAN can give a metal moments that are too large, or that the real one lacks, and can choose the wrong order."], "values": {"formation_energy_eV_per_atom": -2.881, "energy_above_hull_meV_per_atom": 14, "cohesive_energy_eV_per_atom": 5.56, "band_gap_eV": 0.0, "states_at_fermi_level_per_eV_per_atom": 0.31, "unenhanced_sommerfeld_coefficient_mJ_per_K2_per_mol_of_atoms": 0.73, "density_g_per_cm3": 9.41, "volume_Å3_per_atom": 16.51, "magnetic_order": "ferromagnetic", "kind_of_order_is_decided_in_this_method": true, "net_moment_μB_per_formula_unit": 12.0, "formation_energy_with_spin_orbit_eV_per_atom": -2.913, "band_gap_with_spin_orbit_eV": 0.0, "states_at_fermi_level_with_spin_orbit_per_eV_per_atom": 0.49, "dimensions_of_bonding": 3, "is_polar": false, "nearest_neighbours_Å": {"Mo–O": 1.96, "Am–O": 2.21, "Ra–O": 3.07}, "neighbours": {"Ra1": "12 O (6 at 3.07 and 6 at 3.13 Å) [RaO₁₂ cuboctahedron]", "Ra2": "12 O (9 at 3.07 and 3 at 3.09 Å) [RaO₁₂ cuboctahedron]", "Am": "6 O (3 at 2.21 and 3 at 2.36 Å) [AmO₆ octahedron]", "Mo": "6 O at 1.96 Å [MoO₆ octahedron]", "O1": "2 Am at 2.21 Å (180° apart) and 4 Ra (2 at 3.07 and 2 at 3.09 Å)", "O2": "1 Mo at 1.96 Å, 1 Am at 2.36 Å and 4 Ra (3 at 3.07 and 1 at 3.13 Å)"}, "shortest_distances_of_other_pairs_Å": {"Ra–Am": 3.74, "Ra–Mo": 3.76}, "lowest_mixture_of_other_formulas": [{"formula": "Ra2AmMoO6", "space_group": "Fm-3m", "share_of_atoms": 0.667, "formation_energy_eV_per_atom": -2.831, "structure_is_by_analogy": true}, {"formula": "RaAmO3", "space_group": "R-3c", "share_of_atoms": 0.333, "formation_energy_eV_per_atom": -3.024, "structure_is_by_analogy": true}], "energy_above_that_mixture_meV_per_atom": 14}, "structure": {"cell": {"a": 6.133, "c": 7.604}, "sites": [["Ra", "1a", 0, 0, 0], ["Ra", "2d", "1/3", "2/3", 0.3326], ["Am", "2d", "1/3", "2/3", 0.8256], ["Mo", "1b", 0, 0, 0.5], ["O", "3e", 0.5, 0, 0], ["O", "6i", 0.1514, 0.8486, 0.6465]], "relaxed_in": "r²SCAN", "before_relaxation": {"source": "a guess, made by putting other elements into another crystal's structure, with its cell estimated from like compounds, by learned potentials and a fit to DFT's volumes", "space_group": "P-3m1", "cell": {"a": 6.184, "c": 7.541}, "sites": [["Ra", "1a", 0, 0, 0], ["Ra", "2d", "1/3", "2/3", 0.311], ["Am", "2d", "1/3", "2/3", 0.8238], ["Mo", "1b", 0, 0, 0.5], ["O", "3e", 0.5, 0, 0], ["O", "6i", 0.1484, 0.8516, 0.6476]]}}, "notes_on_the_results": {"notes": ["Through its 12 O, Ra1 shares faces with 6 Ra, 6 Am and 2 Mo, and corners with 12 Ra. Through its 12 O, Ra2 shares faces with 6 Ra, 5 Am and 3 Mo, and corners with 12 Ra. Through its 6 O, Am shares faces with 8 Ra, and corners with 3 Am (Am–O–Am 180°) and 3 Mo. Through its 6 O, Mo shares faces with 8 Ra, and corners with 6 Am.", "The relaxed crystal is itself among the listed phases, one built by analogy with a form of Ba₃Lu₂MoO₉."]}, "run_times": {"relaxation_and_ground_state": ["r²SCAN single point, 5 runs (15 atoms, spin-polarised): from 56 s (36 k-points) to 4.4 min (144 k-points, light settings) on 4 vCPUs (Intel Xeon), summing to 10 min.", "r²SCAN single point, 18 runs (spin-polarised): from 28 s (30 atoms, 72 k-points, light settings) to 28 min (60 atoms, 128 k-points) on 16 vCPUs (Intel Xeon), summing to 80 min.", "r²SCAN relaxation, 4 runs (spin-polarised): from 2.8 min (15 atoms, 144 k-points, 8 steps) to 16 min (30 atoms, 72 k-points, 11 steps) on 16 vCPUs (Intel Xeon), summing to 29 min.", "r²SCAN relaxation (60 atoms, 40 k-points, spin-polarised, 12 steps): 1.8 h on 32 vCPUs (AMD EPYC).", "r²SCAN relaxation, with its SCF unconverged (60 atoms, 40 k-points, spin-polarised): 28 min on 16 vCPUs (Intel Xeon).", "r²SCAN single point with band energies, 2 runs (15 atoms, 8×8×8 k-mesh, spin-polarised): 57 s (bands at 117 k-points) and 96 s (bands at 34 k-points) on 16 vCPUs (Intel Xeon).", "r²SCAN single point with density of states (15 atoms, 100 k-points, 800-point k-mesh for the density of states, spin-polarised): 41 s on 16 vCPUs (Intel Xeon).", "r²SCAN+SOC single point with density of states (15 atoms, 100 k-points, 800-point k-mesh for the density of states): 6.6 min on 16 vCPUs (Intel Xeon).", "Together these used 98 vCPU-hours."]}}